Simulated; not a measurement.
{"formula": "Ag4S2F3", "space_group": "C2/c", "property": "magnetic ground state among collinear orders", "method": {"name": "r²SCAN", "program": "dft", "known_error": "On oxides and halides that come out as metals without a U in our tests, it told rightly whether a magnet has a net moment or is an antiferromagnet in 25 of 44, and gave moments to 32 of 38 that have no magnetic order. Its competing phases and elements may have used any of our builds. Put on one zero, their energies agreed within 0.13 meV per atom in nine of ten, but about one magnetic run in fifty ended in another state."}, "notes": ["r²SCAN puts Cu's and Ag's filled d levels too high, so such a compound's gap is typically 1 to 2 eV too narrow, and can close."], "structure": {"cell": {"a": 14.749, "b": 5.418, "c": 7.23, "beta": 95.37}, "sites": [["Ag", "8f", 0.0588, 0.2178, 0.4449], ["Ag", "8f", 0.1546, 0.2877, 0.851], ["S", "8f", 0.2167, 0.1145, 0.5652], ["F", "4e", 0, 0.8523, 0.25], ["F", "8f", 0.0866, 0.363, 0.1225]], "relaxed_in": "r²SCAN", "starting_structure": "a calculated one from the Alexandria database"}, "values": {"magnetic_order": "none", "kind_of_order_is_decided_in_this_method": true, "net_moment_μB_per_formula_unit": 0.0}, "ground_state": {"method": "r²SCAN", "program": "dft", "energy_above_hull_meV_per_atom": 15}, "notes_on_the_results": {"notes": ["No lower state came from starting with parallel or opposed spins."]}}